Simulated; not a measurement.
{"material": "Lu3Ni7B2", "space_group": "P6_3/mmc (194)", "method": "Plane-wave PAW DFT in our DFT code, on a perfect, fully ordered crystal, which may really be disordered, or stable only at another pressure or temperature. The main method, r²SCAN, relaxed it at 0 K within its space group, and searched its primitive cell for a lower electronic or magnetic state. Its Fermi surface is in r²SCAN, PBEsol, LAK (the meta-GGA of Lebeda, Aschebrock and Kümmel), HSE06 and r²SCAN with spin–orbit coupling, all from that structure and any moments, with no further search. Spin–orbit coupling is left out unless it's named. The interpolated bands were cut into sheets at a row of energies, for a thermal mean at 295 K, and Chambers's formula was summed over the electrons' semiclassical orbits on them, without magnetic breakdown. Except in any section on phonons, the scattering isn't calculated. Every state is assumed to have either the same mean free path λ or the same relaxation time, whose size then cancels from the weak-field Hall coefficient. In r²SCAN, PBEsol, LAK and r²SCAN with spin–orbit coupling the sheets are the program's coarser ones, since the run with the usual ones failed. The Hall tensors for assumed scattering in r²SCAN, PBEsol, LAK and r²SCAN with spin–orbit coupling, at 295 K, and any bands' parts of them, come instead from further runs, in which our own code summed the weak-field limit of Chambers's formula over the sheets' triangles, with no orbits. Those sheets were cut at the usual accuracy.", "definitions": "The Hall tensor R is that of E = (R B) × J, and is negative for electrons. Its mean is a third of its trace. The Hall density is 1/|eR|, from that mean, and counts the carriers only for a single round pocket. ρλ is the resistivity times an equal path, and its mean is that of the mean conductivity. The Hall mobility is the size of the mean R over the mean resistivity, so in an anisotropic metal it mixes directions. It's left out where the anisotropy is extreme, or puts it above the mobility for every choice of axes. The ballistic conductance is per area of the named plane. x lies along a, y in the plane of a and b, and z at right angles to both.", "tests": "Our tests, as shares of a Hall tensor's largest component (or of 0.5e-10 m³/C, if that is more), for assumed scattering: in the main method, finer meshes and sheets moved about 4,000 metals' tensors at 0 K by a median 0.3%, about one in 100 by over 10%, and the worst by 56%. Our own sum over the triangles stands in for the orbits where the usual sheets failed, where ρλ differs over tenfold between directions, or where the tensors at 0 and 295 K lie very far apart. In PBEsol, VASP with BoltzTraP2 repeated 131 cells of up to 8 atoms within a median 2.5% for equal paths and 5% for equal times, though a tenth were over about 20% off, and the worst 73%. The finer settings moved the mean transverse magnetoresistance at 100 T nm by a median 0.3% of itself and up to 20%, where it's over 0.001%. HSE06's k-mesh is twice as coarse as the others', and neither it nor the phonons' meshes were tested.", "lab_check": "Our Hall coefficients missed their lab check, which was fixed beforehand for equal paths. In 15 nonmagnetic compounds at room temperature, two of them silicides and none an aluminide, the main method's differed from the measured ones by a median 59%, with one sign wrong, and 5 of 14 elements' signs were wrong too. For equal times the compounds' differed by 57%, with no sign wrong. With the phonons' own scattering they differed by 39%, with no sign wrong, in the 14 that gave a value. Most of the measurements are of films or were read off figures, and three doubtful ones were left out. Other studies of three of our worst misses, which we looked for only afterwards, differ from those used by up to tenfold and lie nearer to ours, so these figures may overstate our errors up to twofold.", "doubts": ["Some of these results are doubtful; see the notes after them."], "with_the_phonons'_scattering": "Its phonons weren't calculated, so its stability is unchecked too.", "Hall_coefficient_at_295_K_for_assumed_scattering_1e-10_m3_C": {"r²SCAN": {"equal_mean_free_paths": {"field along a": -3.25, "field along c": -0.873, "mean": -2.46}, "equal_relaxation_times": {"field along a": -3.03, "field along c": -1.16, "mean": -2.4}}, "PBEsol": {"equal_mean_free_paths": {"field along a": -3.64, "field along c": -2.4, "mean": -3.23}, "equal_relaxation_times": {"field along a": -3.09, "field along c": -2.54, "mean": -2.91}}, "LAK": {"equal_mean_free_paths": {"field along a": -3.67, "field along c": 1.05, "mean": -2.09}, "equal_relaxation_times": {"field along a": -3.38, "field along c": 0.115, "mean": -2.21}}, "HSE06": {"equal_mean_free_paths": {"field along a": -3.0, "field along c": -4.73, "mean": -3.58}, "equal_relaxation_times": {"field along a": -3.45, "field along c": -4.76, "mean": -3.89}}, "r²SCAN with spin–orbit coupling": {"equal_mean_free_paths": {"field along a": -3.57, "field along c": 0.102, "mean": -2.34}, "equal_relaxation_times": {"field along a": -3.12, "field along c": -0.667, "mean": -2.31}}}, "its_mean_for_equal_paths": {"sign": "All 5 methods with a value have it negative, though they share that assumption.", "range_across_methods_1e-10_m3_C": 1.49, "as_percent_of_their_mean_size": 54.0}, "from_that_mean": {"r²SCAN": {"sign": "as of electrons", "Hall_density_1e22_per_cm3": 2.54, "Hall_density_per_atom": 0.319, "Hall_mobility_for_each_nm_of_path_cm2_V_s": 1.35}, "PBEsol": {"sign": "as of electrons", "Hall_density_1e22_per_cm3": 1.93, "Hall_density_per_atom": 0.243, "Hall_mobility_for_each_nm_of_path_cm2_V_s": 1.75}, "LAK": {"sign": "as of electrons", "Hall_density_1e22_per_cm3": 2.98, "Hall_density_per_atom": 0.374, "Hall_mobility_for_each_nm_of_path_cm2_V_s": 1.16}, "HSE06": {"sign": "as of electrons", "Hall_density_1e22_per_cm3": 1.74, "Hall_density_per_atom": 0.219, "Hall_mobility_for_each_nm_of_path_cm2_V_s": 1.84}, "r²SCAN with spin–orbit coupling": {"sign": "as of electrons", "Hall_density_1e22_per_cm3": 2.66, "Hall_density_per_atom": 0.335, "Hall_mobility_for_each_nm_of_path_cm2_V_s": 1.26}}, "by_band_in_r²SCAN_for_equal_paths": {"about": "The bands near the Fermi level, upwards in energy, but for those with next to no part. Two that a screw axis sticks together on a face of the zone count as one.", "bands": [{"percent_of_the_conductivity": 7.5, "part_of_the_mean_Hall_coefficient_1e-10_m3_C": 2.05}, {"percent_of_the_conductivity": 74.6, "part_of_the_mean_Hall_coefficient_1e-10_m3_C": -1.81}, {"percent_of_the_conductivity": 16.1, "part_of_the_mean_Hall_coefficient_1e-10_m3_C": -2.01}, {"percent_of_the_conductivity": 1.7, "part_of_the_mean_Hall_coefficient_1e-10_m3_C": -0.654}, {"percent_of_the_conductivity": 0.1, "part_of_the_mean_Hall_coefficient_1e-10_m3_C": -0.03}]}, "magnetoresistance": {"about": "The rise of the resistivity in a field, in % and to no finer than 0.001, for equal paths. It depends only on the field times the path. A mean is over fields and currents along x, y and z. These values have no lab check.", "transverse_mean": {"r²SCAN": {"100 T nm": 2.5, "1000 T nm": 53.0}, "PBEsol": {"100 T nm": 2.6, "1000 T nm": 55.0}, "LAK": {"100 T nm": 2.3, "1000 T nm": 50.0}, "HSE06": {"100 T nm": 1.6, "1000 T nm": 46.0}, "r²SCAN with spin–orbit coupling": {"100 T nm": 2.4, "1000 T nm": 56.0}}, "longitudinal_mean": {"r²SCAN": {"100 T nm": 1.1, "1000 T nm": 19.0}, "PBEsol": {"100 T nm": 1.1, "1000 T nm": 19.0}, "LAK": {"100 T nm": 1.0, "1000 T nm": 18.0}, "HSE06": {"100 T nm": 0.67, "1000 T nm": 13.0}, "r²SCAN with spin–orbit coupling": {"100 T nm": 0.9, "1000 T nm": 17.0}}, "in_r²SCAN_at_100_T_nm": {"field along x": {"current along x": 1.4, "current along y": 2.4, "current along z": 1.7}, "field along y": {"current along x": 2.4, "current along y": 1.4, "current along z": 1.7}, "field along z": {"current along x": 3.3, "current along y": 3.3, "current along z": 0.69}}}, "Fermi_surface": {"r²SCAN": {"rho_lambda_1e-16_ohm_m2": {"along a": 23.8, "along c": 12.3, "mean": 18.1}, "mean_speed_1e5_m_s": 3.25, "ballistic_conductance_1e15_S_m2": {"(0001)": 0.513, "(10-10)": 0.334, "(11-20)": 0.338, "(10-11)": 0.368}}, "PBEsol": {"rho_lambda_1e-16_ohm_m2": {"along a": 23.7, "along c": 12.8, "mean": 18.5}, "mean_speed_1e5_m_s": 3.03, "ballistic_conductance_1e15_S_m2": {"(0001)": 0.498, "(10-10)": 0.334, "(11-20)": 0.339, "(10-11)": 0.365}}, "LAK": {"rho_lambda_1e-16_ohm_m2": {"along a": 24.7, "along c": 11.7, "mean": 18.0}, "mean_speed_1e5_m_s": 3.38, "ballistic_conductance_1e15_S_m2": {"(0001)": 0.531, "(10-10)": 0.327, "(11-20)": 0.332, "(10-11)": 0.364}}, "HSE06": {"rho_lambda_1e-16_ohm_m2": {"along a": 27.5, "along c": 12.3, "mean": 19.5}, "mean_speed_1e5_m_s": 4.29, "ballistic_conductance_1e15_S_m2": {"(0001)": 0.504, "(10-10)": 0.301, "(11-20)": 0.304, "(10-11)": 0.333}}, "r²SCAN with spin–orbit coupling": {"rho_lambda_1e-16_ohm_m2": {"along a": 24.2, "along c": 12.7, "mean": 18.6}, "mean_speed_1e5_m_s": 3.16, "ballistic_conductance_1e15_S_m2": {"(0001)": 0.495, "(10-10)": 0.326, "(11-20)": 0.331, "(10-11)": 0.36}}}, "at_0_K": {"Hall_coefficient_1e-10_m3_C": {"r²SCAN": {"equal_mean_free_paths": {"field along a": -3.26, "field along c": 3.0, "mean": -1.17}, "equal_relaxation_times": {"field along a": -2.94, "field along c": -1.13, "mean": -2.34}}}, "largest_change_of_a_component_with_finer_meshes_and_sheets_in_r²SCAN": {"equal_mean_free_paths": {"1e-10_m3_C": 0.076, "percent_of_the_largest_component": 2.3}, "equal_relaxation_times": {"1e-10_m3_C": 0.013, "percent_of_the_largest_component": 0.4}}}, "copper_calculated_likewise": {"Hall_coefficient_at_295_K_1e-10_m3_C": {"with_the_phonons'_scattering": {"r²SCAN": -0.399, "PBEsol": -0.389, "RPBE": -0.477}, "equal_mean_free_paths": {"r²SCAN": -0.357, "PBEsol": -0.358, "LAK": -0.35, "HSE06": -0.375}, "equal_relaxation_times": {"r²SCAN": -0.452, "PBEsol": -0.453, "LAK": -0.444, "HSE06": -0.472}}, "transverse_magnetoresistance_at_100_T_nm_percent": {"r²SCAN": 0.027, "PBEsol": 0.027, "LAK": 0.027, "HSE06": 0.028}}, "structure_in_r²SCAN": {"conventional_cell": {"lengths_A": [4.9726, 4.9726, 14.0829], "angles_deg": [90.0, 90.0, 120.0]}, "primitive_vectors_A": [[4.9726, 0.0, 0.0], [-2.4863, 4.3064, 0.0], [0.0, 0.0, 14.0829]], "fractional_sites": [["Lu", 0.3333, 0.6667, 0.25], ["Lu", 0.6667, 0.3333, 0.75], ["Lu", 0.3333, 0.6667, 0.0328], ["Lu", 0.6667, 0.3333, 0.5328], ["Lu", 0.6667, 0.3333, 0.9672], ["Lu", 0.3333, 0.6667, 0.4672], ["Ni", 0.0, 0.0, 0.0], ["Ni", 0.0, 0.0, 0.5], ["Ni", 0.1657, 0.3314, 0.6478], ["Ni", 0.6686, 0.8343, 0.6478], ["Ni", 0.1657, 0.8343, 0.6478], ["Ni", 0.8343, 0.6686, 0.1478], ["Ni", 0.3314, 0.1657, 0.1478], ["Ni", 0.8343, 0.1657, 0.1478], ["Ni", 0.3314, 0.1657, 0.3522], ["Ni", 0.8343, 0.6686, 0.3522], ["Ni", 0.8343, 0.1657, 0.3522], ["Ni", 0.6686, 0.8343, 0.8522], ["Ni", 0.1657, 0.3314, 0.8522], ["Ni", 0.1657, 0.8343, 0.8522], ["B", 0.0, 0.0, 0.25], ["B", 0.0, 0.0, 0.75], ["B", 0.3333, 0.6667, 0.75], ["B", 0.6667, 0.3333, 0.25]]}, "notes_on_the_results": {"doubts": ["In HSE06 the program warned of a possible lower state, with a gap or unpaired spins, though true metals can get that warning too. None was searched for."]}, "run_times": ["r²SCAN relaxation of the crystal, with a search for lower electronic states, in our DFT code (24 atoms): 379 s on 32 vCPUs (Intel Xeon).", "r²SCAN Fermi sheets at 295 K, with their orbits in a magnetic field, in our DFT code, in which at least one calculation stopped for want of memory: 392 s on 16 vCPUs (Intel Xeon).", "r²SCAN Fermi sheets at 295 K, with their orbits in a magnetic field, in our DFT code (24 atoms): 105 s on 16 vCPUs (AMD EPYC).", "r²SCAN Fermi sheets at 0 K, with their orbits in a magnetic field, in our DFT code, 2 runs (24 atoms): 58 to 241 s each on 16 vCPUs (AMD EPYC, Intel Xeon).", "PBEsol Fermi sheets at 295 K, with their orbits in a magnetic field, in our DFT code, in which at least one calculation stopped for want of memory: 476 s on 16 vCPUs (Intel Xeon).", "PBEsol Fermi sheets at 295 K, with their orbits in a magnetic field, in our DFT code (24 atoms): 176 s on 16 vCPUs (Intel Xeon).", "LAK Fermi sheets at 295 K, with their orbits in a magnetic field, in our DFT code, in which at least one calculation stopped for want of memory: 382 s on 16 vCPUs (AMD EPYC).", "LAK Fermi sheets at 295 K, with their orbits in a magnetic field, in our DFT code (24 atoms): 93 s on 16 vCPUs (AMD EPYC).", "HSE06 Fermi sheets at 295 K, with their orbits in a magnetic field, in our DFT code (24 atoms): 1,619 s on 16 vCPUs (Intel Xeon).", "r²SCAN with spin–orbit coupling Fermi sheets at 295 K, with their orbits in a magnetic field, in our DFT code, in which at least one calculation stopped for want of memory: 1,032 s on 16 vCPUs (AMD EPYC).", "r²SCAN with spin–orbit coupling Fermi sheets at 295 K, with their orbits in a magnetic field, in our DFT code (24 atoms): 228 s on 16 vCPUs (AMD EPYC).", "r²SCAN Fermi sheets at 295 K, for the sum over their triangles, in our DFT code (24 atoms): 800 s on 16 vCPUs (AMD EPYC).", "PBEsol Fermi sheets at 295 K, for the sum over their triangles, in our DFT code (24 atoms): 1,241 s on 16 vCPUs (Intel Xeon).", "LAK Fermi sheets at 295 K, for the sum over their triangles, in our DFT code (24 atoms): 1,251 s on 16 vCPUs (Intel Xeon).", "r²SCAN with spin–orbit coupling Fermi sheets at 295 K, for the sum over their triangles, in our DFT code, in which at least one calculation stopped for want of memory: 631 s on 16 vCPUs (AMD EPYC 9755).", "r²SCAN with spin–orbit coupling Fermi sheets at 295 K, for the sum over their triangles, in our DFT code (24 atoms): 3,098 s on 32 vCPUs (Intel Xeon)."]}